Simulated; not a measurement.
{"formula": "TaIr3In2", "space_group": "P4/mmm", "property": "Mössbauer parameters", "of": {"nucleus": "193Ir"}, "method": {"name": "r²SCAN", "program": "dft", "known_error": "These runs use's own PAW data, which differ from the ground state's."}, "notes": ["Spin–orbit coupling is left out, which can move the gradients at and beside Ta, Ir and In. In our tests it moved some heavy elements' by next to nothing, and Bi's in Bi₂Se₃ by over half."], "structure": {"cell": {"a": 2.986, "c": 11.119}, "sites": [["Ta", "1a", 0, 0, 0], ["Ir", "1d", 0.5, 0.5, 0.5], ["Ir", "2h", 0.5, 0.5, 0.1581], ["In", "2g", 0, 0, 0.3351]], "relaxed_in": "r²SCAN", "starting_structure": "a guess, made by putting other elements into a known structure and scaling its cell"}, "values": {"sites": {"Ir1": {"isomer_shift_mm_per_s": -1.33, "quadrupole_splitting_mm_per_s": 2.44, "Vzz_1e21_V_per_m2": 15.8, "asymmetry": 0, "Vzz_axis": "along c"}, "Ir2": {"isomer_shift_mm_per_s": 0.21, "quadrupole_splitting_mm_per_s": 1.11, "Vzz_1e21_V_per_m2": 7.22, "asymmetry": 0, "Vzz_axis": "along c"}}, "mean_isomer_shift_mm_per_s": -0.3}, "ground_state": {"method": "r²SCAN", "program": "dft", "energy_above_hull_meV_per_atom": 173, "magnetic_order": "none"}, "notes_on_the_results": {"notes": ["The parameters are for atoms at rest. Velocities are for the γ ray of 73 keV. The splitting has the sign of eQVzz, for the ground level's tabulated quadrupole moment Q of +751 mb (Stone, IAEA, INDC(NDS)-0833, 2021). A site's number counts its element's sites in the structure's order.", "By Löwdin's projections in the DFT code, Ir1's d orbitals hold 8.25 electrons, and dxy + dx²−y² − (dxz + dyz)/2 − dz² is −0.07, with z along the axis of Vzz; Ir2's d orbitals hold 8.05 electrons, and dxy + dx²−y² − (dxz + dyz)/2 − dz² is −0.11, with z along the axis of Vzz. These counts move charge from anions to cations, so they compare only between sites with like neighbours, and to about 0.03 electron. A positive imbalance makes Vzz more positive, but uneven p orbitals, which aren't counted, often outweigh it.", "The isomer shift is against Ir metal, from the density at the nucleus by a straight line that is fitted to the measured shifts of 7 sites. So few sites make the known error itself unsure, and five of them are complex ions, which we calculated in salts of our own choice."]}, "run_times": {"this_property": ["r²SCAN single point with electric field gradients (6 atoms, 3,920 k-points): 1.7 min on 4 vCPUs (Intel Xeon).", "r²SCAN single point with electric field gradients on a coarser k-mesh as a check (6 atoms, 1,800 k-points): 17 s on 4 vCPUs (Intel Xeon).", "r²SCAN single point (6 atoms, 864 k-points): 11 s on 4 vCPUs (AMD EPYC).", "Together these used 8.7 vCPU-minutes."]}}